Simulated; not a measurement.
{"formula": "Ba2Co(BO3)2", "space_group": "C2/m", "property": "relaxed structure and formation energy", "method": {"name": "r²SCAN+U (U = 2.3 eV on Co)", "program": "dft", "known_error": "On oxides and halides with a U in our tests, it missed measured formation enthalpies by 0.03 eV per atom and volumes by 1% on average. Its competing phases and elements may have used any of our builds. Put on one zero, their energies agreed within 0.13 meV per atom in nine of ten, but about one magnetic run in fifty ended in another state."}, "notes": ["A learned potential took the relaxation's first steps, and DFT finished it. No distortion of lower symmetry was looked for, except any that an order of spins or orbitals brings, so the crystal may be unstable against one.", "The hull is built from a list of measured and predicted phases of these elements, in the same method. Most of those were relaxed by a learned potential and then loosely by DFT, which in a few left the potential's cell as it was.", "The energies of the metals with a U, and of O₂, F₂ and Cl₂, each have a shift that is fitted to measured formation enthalpies.", "A label such as O1 counts that element's sites, in the structure's order.", "The formation energy is relative to bcc Ba, Co's fitted energy, α-rhombohedral B and O₂'s fitted energy.", "Our list of phases has no other structure of this formula, so none was compared.", "Its gap is called direct or indirect in the zone of the magnetic cell, which is twice as large as the crystal's primitive cell and folds its bands.", "In our tests on oxides, the gap in r²SCAN with a U missed measured ones by 0.5 eV on average, and was about as often too wide as too narrow.", "r²SCAN+U can choose the wrong magnetic order, or give one to a crystal that really has none."], "caution": "Some of these results are doubtful; see the notes after them.", "structure": {"cell": {"a": 9.435, "b": 5.296, "c": 6.264, "beta": 117.88}, "sites": [["Ba", "4i", 0.2165, 0, 0.6753], ["Co", "2a", 0, 0, 0], ["B", "4i", 0.4236, 0, 0.23], ["O", "4i", 0.269, 0, 0.1992], ["O", "8j", 0.0024, 0.2739, 0.2449]], "relaxed_in": "r²SCAN+U (U = 2.3 eV on Co)", "before_relaxation": {"source": "a calculated one from the Open Quantum Materials Database", "space_group": "C2/m", "cell": {"a": 9.554, "b": 5.256, "c": 6.259, "beta": 117.86}, "sites": [["Ba", "4i", 0.2122, 0, 0.6794], ["Co", "2a", 0, 0, 0], ["B", "4i", 0.4323, 0, 0.2281], ["O", "4i", 0.2762, 0, 0.1831], ["O", "8j", 0.0129, 0.2713, 0.2504]]}}, "values": {"formation_energy_eV_per_atom": -2.739, "energy_above_hull_meV_per_atom": 0, "band_gap_eV": 3.42, "gap_is_direct": true, "least_direct_gap_eV": 3.42, "density_g_per_cm3": 5.42, "volume_Å3_per_atom": 12.58, "magnetic_order": "antiferromagnetic", "kind_of_order_is_decided_in_this_method": true, "net_moment_μB_per_formula_unit": 0.0, "dimensions_of_bonding": 3, "is_polar": false, "nearest_neighbours_Å": {"B–O": 1.38, "Co–O": 2.1, "Ba–O": 2.73}, "neighbours": {"Ba": "10 O at 2.73 to 3.24 Å [2 more O at 3.53 Å]", "Co": "6 O (4 at 2.10 and 2 at 2.24 Å) [CoO₆ octahedron]", "B": "3 O (1 at 1.38 and 2 at 1.39 Å)", "O1": "1 B at 1.38 Å, 1 Co at 2.24 Å (B–O–Co 158°) and 4 Ba (2 at 2.75, 1 at 3.08 and 1 at 3.24 Å)", "O2": "1 B at 1.39 Å, 1 Co at 2.10 Å (B–O–Co 136°) and 3 Ba (1 at 2.73, 1 at 2.75 and 1 at 2.89 Å)"}, "shortest_distances_of_other_pairs_Å": {"Ba–B": 3.09, "Ba–Co": 3.49, "Ba–Ba": 3.62}, "lowest_mixture_of_other_formulas": [{"formula": "Ba3(BO3)2", "space_group": "C2/c", "share_of_atoms": 0.5, "formation_energy_eV_per_atom": -3.107, "structure_is_from": "our own calculations"}, {"formula": "BaB2O4", "space_group": "P2_1/c", "share_of_atoms": 0.318, "formation_energy_eV_per_atom": -2.987, "structure_is_from": "our own calculations"}, {"formula": "CoO", "space_group": "P6_3mc", "share_of_atoms": 0.182, "formation_energy_eV_per_atom": -1.233, "structure_is_from": "the Materials Project"}], "energy_above_that_mixture_meV_per_atom": -11}, "notes_on_the_results": {"notes": ["Through its 10 O, Ba shares faces with 3 Ba and 2 Co, edges with 2 Ba, 2 Co and 3 B, and corners with 8 Ba and 4 B. Through its 6 O, Co shares faces with 4 Ba, edges with 4 Ba, and corners with 6 B. Through its 3 O, B shares edges with 3 Ba, and corners with 4 Ba and 3 Co.", "The BaB₂O₄ in the mixture lies 8 meV per atom below a measured form, which is in space group R3c (COD 2015570).", "The CoO in the mixture lies 4 meV per atom below its usual form, which is in space group Fm-3m (COD 1533087).", "Occupations of the d shells' natural orbitals, out of 1 for each spin, with U = 2.3 eV on Co: Co, majority 1.00 × 3, 0.99 × 2 and minority 1.00 × 2, 0.11, 0.08, 0.05.", "The electrons with a U may settle in several states, and this is the lowest that a search found in this cell."]}, "run_times": {"relaxation_and_ground_state": ["The learned potential PET-OMat, first guess at the structure, which DFT may not use (11 atoms): 8 s on 4 vCPUs (Intel Xeon).", "r²SCAN+U single point, 15 runs: from 6 s (11 atoms, 48 k-points, light settings) to 17 s (11 atoms, 60 k-points, spin-polarised) on 4 vCPUs (AMD EPYC), summing to 3.1 min.", "r²SCAN+U single point, 2 runs (spin-polarised): 15 s (11 atoms, 288 k-points) and 32 s (22 atoms, 144 k-points) on 16 vCPUs (AMD EPYC).", "r²SCAN+U search for the lowest filling of the orbitals, 2 runs (spin-polarised, light settings): 25 s (22 atoms, 12 k-points) and 27 s (11 atoms, 3×3×3 k-mesh) on 4 vCPUs (AMD EPYC).", "r²SCAN+U relaxation (11 atoms, 60 k-points, spin-polarised, 7 steps): 14 s on 16 vCPUs (AMD EPYC).", "r²SCAN+U single point with band energies, 2 runs (22 atoms, 144 k-points, spin-polarised): 18 s (bands at 48 k-points) and 45 s (bands at 146 k-points) on 16 vCPUs (AMD EPYC).", "Together these used 50 vCPU-minutes."]}}